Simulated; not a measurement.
{"series": "Binding of NO₃⁻, to give M(III) with 1 × nitrate, at a net charge of +2", "what_changes": "the element M", "about": "These values are gathered from the members' own records, and the series may have further members that aren't given here. A pair of members is compared in the methods that have both. The methods disagree on it if two put it in opposite orders, each by more than any stated margin, and it's otherwise too close to tell if one is within that margin. Signs are counted likewise. A percentage is null where the mean size is within the margin. Agreement between methods doesn't show that they're right.", "quantities": [{"quantity": "log₁₀ K of binding, with 12 outer waters", "methods_and_checks": ["Single points in def2-TZVPD and SMD water, with any CCSD(T) in a local approximation (DLPNO) and near its basis limit, on B3LYP-D4's structures and vibrations of the lowest forms that a learned potential proposed, at 25 °C. Any CCSD(T) has ωB97M-V's outer waters. All methods share their arrangements, which scatter by about 6 kJ/mol a solute, so small differences between members may be chance. Against 553 binding constants that were measured, or follow from measured constants, ωB97M-V's values with 12 outer waters were 2.5 powers of ten off on average (50% of their mean size), with a mean error of +1.8. The other methods' average misses were: PBE0-D3(BJ) 3.3, r²SCAN-D4 2.9, CCSD(T) 2.5 (on 131). Between like-charged cases that differ only in the ion or the ligand, the 2741 changes were off by 67% of their measured mean size, and 92% of the 1754 of a power of ten or more had the right sign. Within one oxidation state, the 2708 changes were off by 67% of their measured mean size, and 92% of the 1736 of a power of ten or more had the right sign. The check of ωB97M-V, whose marks were 2 powers of ten, 50% and 85%, was missed."], "members": [{"member": "Al", "note": "[Al(H₂O)₆]³⁺ + NO₃⁻ ⇌ [Al(NO₃)(H₂O)₅]²⁺ + H₂O.", "ωB97M-V": -1.0, "PBE0-D3(BJ)": 0.1, "r²SCAN-D4": -0.1, "CCSD(T)": 0.1}, {"member": "Sc", "note": "[Sc(H₂O)₇]³⁺ + NO₃⁻ ⇌ [Sc(NO₃)(H₂O)₅]²⁺ + 2 H₂O. Its record lists a doubt.", "ωB97M-V": 3.0, "PBE0-D3(BJ)": 4.7, "r²SCAN-D4": 4.0, "CCSD(T)": 4.9}, {"member": "Ti", "note": "[Ti(H₂O)₆]³⁺ + NO₃⁻ ⇌ [Ti(NO₃)(H₂O)₅]²⁺ + H₂O.", "ωB97M-V": 1.2, "PBE0-D3(BJ)": 0.0, "r²SCAN-D4": 3.1}, {"member": "V", "note": "[V(H₂O)₆]³⁺ + NO₃⁻ ⇌ [V(NO₃)(H₂O)₅]²⁺ + H₂O.", "ωB97M-V": -5.5, "PBE0-D3(BJ)": -5.7, "r²SCAN-D4": -3.2}, {"member": "Cr", "note": "[Cr(H₂O)₆]³⁺ + NO₃⁻ ⇌ [Cr(NO₃)(H₂O)₅]²⁺ + H₂O.", "ωB97M-V": -3.1, "PBE0-D3(BJ)": -2.2, "r²SCAN-D4": -2.0}, {"member": "Mn", "note": "[Mn(H₂O)₆]³⁺ + NO₃⁻ ⇌ [Mn(NO₃)(H₂O)₅]²⁺ + H₂O.", "ωB97M-V": -0.5, "PBE0-D3(BJ)": 0.3, "r²SCAN-D4": 0.1}, {"member": "Fe", "note": "[Fe(H₂O)₆]³⁺ + NO₃⁻ ⇌ [Fe(NO₃)(H₂O)₅]²⁺ + H₂O.", "ωB97M-V": -0.3, "PBE0-D3(BJ)": -0.8, "r²SCAN-D4": 1.2}, {"member": "Co", "note": "[Co(H₂O)₆]³⁺ + NO₃⁻ ⇌ [Co(NO₃)(H₂O)₅]²⁺ + H₂O.", "ωB97M-V": 1.3, "PBE0-D3(BJ)": 2.3, "r²SCAN-D4": 3.3, "CCSD(T)": 3.5}, {"member": "Ga", "note": "[Ga(H₂O)₆]³⁺ + NO₃⁻ ⇌ [Ga(NO₃)(H₂O)₅]²⁺ + H₂O.", "ωB97M-V": -0.9, "PBE0-D3(BJ)": 0.2, "r²SCAN-D4": 0.2, "CCSD(T)": 0.7}, {"member": "Y", "note": "[Y(H₂O)₈]³⁺ + NO₃⁻ ⇌ [Y(NO₃)(H₂O)₇]²⁺ + H₂O.", "ωB97M-V": 3.2, "PBE0-D3(BJ)": 3.8, "r²SCAN-D4": 3.6}, {"member": "Mo", "note": "[Mo(H₂O)₆]³⁺ + NO₃⁻ ⇌ [Mo(NO₃)(H₂O)₅]²⁺ + H₂O.", "ωB97M-V": 1.6, "PBE0-D3(BJ)": 3.1, "r²SCAN-D4": 3.1}, {"member": "Ru", "note": "[Ru(H₂O)₆]³⁺ + NO₃⁻ ⇌ [Ru(NO₃)(H₂O)₅]²⁺ + H₂O. Its record lists a doubt.", "ωB97M-V": 1.5, "PBE0-D3(BJ)": 2.3, "r²SCAN-D4": 3.1}, {"member": "Rh", "note": "[Rh(H₂O)₆]³⁺ + NO₃⁻ ⇌ [Rh(NO₃)(H₂O)₅]²⁺ + H₂O.", "ωB97M-V": 0.7, "PBE0-D3(BJ)": 1.9, "r²SCAN-D4": 2.8, "CCSD(T)": 3.2}, {"member": "In", "note": "[In(H₂O)₆]³⁺ + NO₃⁻ ⇌ [In(NO₃)(H₂O)₅]²⁺ + H₂O.", "ωB97M-V": -1.1, "PBE0-D3(BJ)": -0.9, "r²SCAN-D4": -0.9, "CCSD(T)": 0.4}, {"member": "La", "note": "[La(H₂O)₉]³⁺ + NO₃⁻ ⇌ [La(NO₃)(H₂O)₇]²⁺ + 2 H₂O.", "ωB97M-V": 1.8, "PBE0-D3(BJ)": 5.4, "r²SCAN-D4": 3.1}, {"member": "Ce", "note": "[Ce(H₂O)₈]³⁺ + NO₃⁻ ⇌ [Ce(NO₃)(H₂O)₇]²⁺ + H₂O.", "ωB97M-V": 4.7, "PBE0-D3(BJ)": 3.8, "r²SCAN-D4": 5.0}, {"member": "Ir", "note": "[Ir(H₂O)₆]³⁺ + NO₃⁻ ⇌ [Ir(NO₃)(H₂O)₅]²⁺ + H₂O.", "ωB97M-V": -0.6, "PBE0-D3(BJ)": 0.1, "r²SCAN-D4": 1.2, "CCSD(T)": 1.8}, {"member": "Au", "note": "[Au(H₂O)₄]³⁺ + NO₃⁻ ⇌ [Au(NO₃)(H₂O)₃]²⁺ + H₂O.", "ωB97M-V": 0.6, "PBE0-D3(BJ)": 2.3, "r²SCAN-D4": 3.0, "CCSD(T)": 4.7}, {"member": "Bi", "note": "[Bi(H₂O)₈]³⁺ + NO₃⁻ ⇌ [Bi(NO₃)(H₂O)₇]²⁺ + H₂O. Its record lists a doubt.", "ωB97M-V": 1.8, "PBE0-D3(BJ)": 2.8, "r²SCAN-D4": 2.3, "CCSD(T)": 3.1}], "agreement": {"margin": 0.5, "all methods": {"on_each_member's_sign": {"agree": 12, "disagree": 3, "too_close_to_tell": 4}, "on_each_pair's_order": {"agree": 114, "disagree": 11, "too_close_to_tell": 46}}, "PBE0-D3(BJ) against ωB97M-V": {"on_each_member's_sign": {"agree": 13, "disagree": 0, "too_close_to_tell": 6}, "on_each_pair's_order": {"agree": 126, "disagree": 7, "too_close_to_tell": 38}, "mean_difference": 0.795, "mean_absolute_difference_as_percent_of_the_mean_size": 60.2, "mean_absolute_difference_in_changes_between_members_as_percent_of_their_mean_size": 44.8}, "r²SCAN-D4 against ωB97M-V": {"on_each_member's_sign": {"agree": 14, "disagree": 1, "too_close_to_tell": 4}, "on_each_pair's_order": {"agree": 126, "disagree": 2, "too_close_to_tell": 43}, "mean_difference": 1.29, "mean_absolute_difference_as_percent_of_the_mean_size": 71.2, "mean_absolute_difference_in_changes_between_members_as_percent_of_their_mean_size": 31.8}, "CCSD(T) against ωB97M-V": {"on_each_member's_sign": {"agree": 5, "disagree": 2, "too_close_to_tell": 2}, "on_each_pair's_order": {"agree": 23, "disagree": 2, "too_close_to_tell": 11}, "mean_difference": 2.07, "mean_absolute_difference_as_percent_of_the_mean_size": 169.1, "mean_absolute_difference_in_changes_between_members_as_percent_of_their_mean_size": 59.0}}}, {"quantity": "log₁₀ K of binding, with no outer waters", "methods_and_checks": ["Single points in def2-TZVPD and SMD water, with any CCSD(T) in a local approximation (DLPNO) and near its basis limit, on B3LYP-D4's structures and vibrations of the lowest forms that a learned potential proposed, at 25 °C. Each species' form was chosen by ωB97M-V, allowing for outer waters, and so needn't be its lowest without them, or in another method. Against 553 binding constants that were measured, or follow from measured constants, ωB97M-V's values with no outer waters were 9.3 powers of ten off on average (185% of their mean size), with a mean error of +9.3. The other methods' average misses were: PBE0-D3(BJ) 10.0, r²SCAN-D4 10.1, LC-ωPBE-D3(BJ) 10.4, CCSD(T) 9.1 (on 188). Between like-charged cases that differ only in the ion or the ligand, the 2741 changes were off by 121% of their measured mean size, and 93% of the 1754 of a power of ten or more had the right sign. Within one oxidation state, the 2708 changes were off by 120% of their measured mean size, and 93% of the 1736 of a power of ten or more had the right sign. The check of ωB97M-V, whose marks were 2 powers of ten, 50% and 85%, was missed."], "members": [{"member": "Al", "note": "[Al(H₂O)₆]³⁺ + NO₃⁻ ⇌ [Al(NO₃)(H₂O)₅]²⁺ + H₂O.", "ωB97M-V": 2.5, "PBE0-D3(BJ)": 2.4, "r²SCAN-D4": 2.9, "LC-ωPBE-D3(BJ)": 2.0, "CCSD(T)": 3.6}, {"member": "Sc", "note": "[Sc(H₂O)₇]³⁺ + NO₃⁻ ⇌ [Sc(NO₃)(H₂O)₅]²⁺ + 2 H₂O. Its record lists a doubt.", "ωB97M-V": 6.8, "PBE0-D3(BJ)": 7.0, "r²SCAN-D4": 7.5, "LC-ωPBE-D3(BJ)": 7.0, "CCSD(T)": 8.7}, {"member": "Ti", "note": "[Ti(H₂O)₆]³⁺ + NO₃⁻ ⇌ [Ti(NO₃)(H₂O)₅]²⁺ + H₂O.", "ωB97M-V": 5.6, "PBE0-D3(BJ)": 5.3, "r²SCAN-D4": 8.2, "LC-ωPBE-D3(BJ)": 4.6}, {"member": "V", "note": "[V(H₂O)₆]³⁺ + NO₃⁻ ⇌ [V(NO₃)(H₂O)₅]²⁺ + H₂O.", "ωB97M-V": 4.6, "PBE0-D3(BJ)": 4.2, "r²SCAN-D4": 7.5, "LC-ωPBE-D3(BJ)": 3.3}, {"member": "Cr", "note": "[Cr(H₂O)₆]³⁺ + NO₃⁻ ⇌ [Cr(NO₃)(H₂O)₅]²⁺ + H₂O.", "ωB97M-V": 3.7, "PBE0-D3(BJ)": 3.9, "r²SCAN-D4": 5.2, "LC-ωPBE-D3(BJ)": 3.3}, {"member": "Mn", "note": "[Mn(H₂O)₆]³⁺ + NO₃⁻ ⇌ [Mn(HNO₃)(OH)(H₂O)₄]²⁺ + H₂O.", "ωB97M-V": 4.2, "PBE0-D3(BJ)": 5.2, "r²SCAN-D4": 6.9, "LC-ωPBE-D3(BJ)": 4.4}, {"member": "Fe", "note": "[Fe(H₂O)₆]³⁺ + NO₃⁻ ⇌ [Fe(NO₃)(H₂O)₅]²⁺ + H₂O.", "ωB97M-V": 4.6, "PBE0-D3(BJ)": 4.3, "r²SCAN-D4": 7.4, "LC-ωPBE-D3(BJ)": 3.7}, {"member": "Co", "note": "[Co(H₂O)₆]³⁺ + NO₃⁻ ⇌ [Co(NO₃)(H₂O)₅]²⁺ + H₂O.", "ωB97M-V": 5.6, "PBE0-D3(BJ)": 6.1, "r²SCAN-D4": 8.1, "LC-ωPBE-D3(BJ)": 5.3, "CCSD(T)": 7.8}, {"member": "Ga", "note": "[Ga(H₂O)₆]³⁺ + NO₃⁻ ⇌ [Ga(NO₃)(H₂O)₅]²⁺ + H₂O.", "ωB97M-V": 2.7, "PBE0-D3(BJ)": 2.6, "r²SCAN-D4": 3.4, "LC-ωPBE-D3(BJ)": 2.2, "CCSD(T)": 4.3}, {"member": "Y", "note": "[Y(H₂O)₈]³⁺ + NO₃⁻ ⇌ [Y(NO₃)(H₂O)₇]²⁺ + H₂O.", "ωB97M-V": 2.0, "PBE0-D3(BJ)": 0.8, "r²SCAN-D4": 2.4, "LC-ωPBE-D3(BJ)": 0.7, "CCSD(T)": 3.1}, {"member": "Mo", "note": "[Mo(H₂O)₆]³⁺ + NO₃⁻ ⇌ [Mo(NO₃)(H₂O)₅]²⁺ + H₂O.", "ωB97M-V": 3.9, "PBE0-D3(BJ)": 4.3, "r²SCAN-D4": 5.4, "LC-ωPBE-D3(BJ)": 3.3}, {"member": "Ru", "note": "[Ru(H₂O)₆]³⁺ + NO₃⁻ ⇌ [Ru(NO₃)(H₂O)₅]²⁺ + H₂O. Its record lists a doubt.", "ωB97M-V": 6.3, "PBE0-D3(BJ)": 6.7, "r²SCAN-D4": 8.7, "LC-ωPBE-D3(BJ)": 5.5}, {"member": "Rh", "note": "[Rh(H₂O)₆]³⁺ + NO₃⁻ ⇌ [Rh(NO₃)(H₂O)₅]²⁺ + H₂O.", "ωB97M-V": 6.4, "PBE0-D3(BJ)": 6.8, "r²SCAN-D4": 8.8, "LC-ωPBE-D3(BJ)": 5.8, "CCSD(T)": 9.0}, {"member": "In", "note": "[In(H₂O)₆]³⁺ + NO₃⁻ ⇌ [In(NO₃)(H₂O)₅]²⁺ + H₂O.", "ωB97M-V": 2.9, "PBE0-D3(BJ)": 2.7, "r²SCAN-D4": 3.5, "LC-ωPBE-D3(BJ)": 2.3, "CCSD(T)": 4.4}, {"member": "La", "note": "[La(H₂O)₉]³⁺ + NO₃⁻ ⇌ [La(NO₃)(H₂O)₇]²⁺ + 2 H₂O.", "ωB97M-V": 0.7, "PBE0-D3(BJ)": 1.3, "r²SCAN-D4": 0.7, "LC-ωPBE-D3(BJ)": 0.9}, {"member": "Ce", "note": "[Ce(H₂O)₈]³⁺ + NO₃⁻ ⇌ [Ce(NO₃)(H₂O)₇]²⁺ + H₂O.", "ωB97M-V": 3.3, "PBE0-D3(BJ)": 2.3, "r²SCAN-D4": 4.0, "LC-ωPBE-D3(BJ)": 2.2}, {"member": "Ir", "note": "[Ir(H₂O)₆]³⁺ + NO₃⁻ ⇌ [Ir(NO₃)(H₂O)₅]²⁺ + H₂O.", "ωB97M-V": 5.5, "PBE0-D3(BJ)": 5.7, "r²SCAN-D4": 7.6, "LC-ωPBE-D3(BJ)": 4.7, "CCSD(T)": 7.9}, {"member": "Au", "note": "[Au(H₂O)₄]³⁺ + NO₃⁻ ⇌ [Au(NO₃)(H₂O)₃]²⁺ + H₂O.", "ωB97M-V": 10.5, "PBE0-D3(BJ)": 11.4, "r²SCAN-D4": 14.3, "LC-ωPBE-D3(BJ)": 9.8, "CCSD(T)": 14.6}, {"member": "Bi", "note": "[Bi(H₂O)₈]³⁺ + NO₃⁻ ⇌ [Bi(NO₃)(H₂O)₇]²⁺ + H₂O. Its record lists a doubt.", "ωB97M-V": 2.3, "PBE0-D3(BJ)": 2.3, "r²SCAN-D4": 3.0, "LC-ωPBE-D3(BJ)": 1.6, "CCSD(T)": 3.6}], "agreement": {"margin": 0.5, "all methods": {"on_each_member's_sign": {"agree": 19, "disagree": 0}, "on_each_pair's_order": {"agree": 129, "disagree": 5, "too_close_to_tell": 37}}, "PBE0-D3(BJ) against ωB97M-V": {"on_each_member's_sign": {"agree": 19, "disagree": 0}, "on_each_pair's_order": {"agree": 139, "disagree": 0, "too_close_to_tell": 32}, "mean_difference": 0.0632, "mean_absolute_difference_as_percent_of_the_mean_size": 10.0, "mean_absolute_difference_in_changes_between_members_as_percent_of_their_mean_size": 25.9}, "r²SCAN-D4 against ωB97M-V": {"on_each_member's_sign": {"agree": 19, "disagree": 0}, "on_each_pair's_order": {"agree": 141, "disagree": 2, "too_close_to_tell": 28}, "mean_difference": 1.65, "mean_absolute_difference_as_percent_of_the_mean_size": 37.3, "mean_absolute_difference_in_changes_between_members_as_percent_of_their_mean_size": 51.5}, "LC-ωPBE-D3(BJ) against ωB97M-V": {"on_each_member's_sign": {"agree": 19, "disagree": 0}, "on_each_pair's_order": {"agree": 139, "disagree": 0, "too_close_to_tell": 32}, "mean_difference": -0.605, "mean_absolute_difference_as_percent_of_the_mean_size": 15.1, "mean_absolute_difference_in_changes_between_members_as_percent_of_their_mean_size": 20.6}, "CCSD(T) against ωB97M-V": {"on_each_member's_sign": {"agree": 10, "disagree": 0}, "on_each_pair's_order": {"agree": 36, "disagree": 0, "too_close_to_tell": 9}, "mean_difference": 1.98, "mean_absolute_difference_as_percent_of_the_mean_size": 41.9, "mean_absolute_difference_in_changes_between_members_as_percent_of_their_mean_size": 32.7}}}, {"quantity": "the product's shortest bond from the centre to that ligand, in Å", "methods_and_checks": ["B3LYP-D4 in C-PCM water, with no outer waters. Each species' form was chosen by ωB97M-V, allowing for outer waters, and so needn't be its lowest without them, or in another method."], "members": [{"member": "Al", "note": "In [Al(NO₃)(H₂O)₅]²⁺.", "B3LYP-D4": 1.908}, {"member": "Sc", "note": "In [Sc(NO₃)(H₂O)₅]²⁺.", "B3LYP-D4": 2.246}, {"member": "Ti", "note": "In [Ti(NO₃)(H₂O)₅]²⁺.", "B3LYP-D4": 2.172}, {"member": "V", "note": "In [V(NO₃)(H₂O)₅]²⁺.", "B3LYP-D4": 2.127}, {"member": "Cr", "note": "In [Cr(NO₃)(H₂O)₅]²⁺.", "B3LYP-D4": 1.971}, {"member": "Mn", "note": "In [Mn(HNO₃)(OH)(H₂O)₄]²⁺.", "B3LYP-D4": 2.327}, {"member": "Fe", "note": "In [Fe(NO₃)(H₂O)₅]²⁺.", "B3LYP-D4": 2.184}, {"member": "Co", "note": "In [Co(NO₃)(H₂O)₅]²⁺.", "B3LYP-D4": 1.9}, {"member": "Ga", "note": "In [Ga(NO₃)(H₂O)₅]²⁺.", "B3LYP-D4": 1.992}, {"member": "Y", "note": "In [Y(NO₃)(H₂O)₇]²⁺.", "B3LYP-D4": 2.469}, {"member": "Mo", "note": "In [Mo(NO₃)(H₂O)₅]²⁺.", "B3LYP-D4": 2.098}, {"member": "Ru", "note": "In [Ru(NO₃)(H₂O)₅]²⁺.", "B3LYP-D4": 2.0}, {"member": "Rh", "note": "In [Rh(NO₃)(H₂O)₅]²⁺.", "B3LYP-D4": 2.016}, {"member": "In", "note": "In [In(NO₃)(H₂O)₅]²⁺.", "B3LYP-D4": 2.185}, {"member": "La", "note": "In [La(NO₃)(H₂O)₇]²⁺.", "B3LYP-D4": 2.653}, {"member": "Ce", "note": "In [Ce(NO₃)(H₂O)₇]²⁺.", "B3LYP-D4": 2.656}, {"member": "Ir", "note": "In [Ir(NO₃)(H₂O)₅]²⁺.", "B3LYP-D4": 2.034}, {"member": "Au", "note": "In [Au(NO₃)(H₂O)₃]²⁺.", "B3LYP-D4": 1.979}, {"member": "Bi", "note": "In [Bi(NO₃)(H₂O)₇]²⁺.", "B3LYP-D4": 2.589}]}]}